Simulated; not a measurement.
{"formula": "BN", "space_group": "P6_3/mmc", "property": "point defect", "of": {"defect": "N vacancy"}, "method": {"name": "DD-RSH-CAM supercell at one k-point, with the atoms relaxed from where r²SCAN+rVV10 left them after a search in PBEsol, and corrected for its size, with r²SCAN+rVV10's changes of energy in a larger supercell of 200 atoms", "program": "VASP 6.6.1, with our DFT code for the band gap and the permittivities, and pydefect 0.10.1 for the correction", "known_error": "Seven anion vacancies' levels were 0.2 eV from measured ones on average; those tests had no larger supercell and no relaxation in the hybrid."}, "notes": ["Charges from +3 to −1 were calculated, in a supercell of 96 atoms whose images lie 9.9 Å apart. There, at one mean-value k-point, away from Γ, VASP relaxed twelve defect structures with PBEsol, and then, with r²SCAN+rVV10, the best at each charge that the defect held. A relaxation stops, often at its first step in the second functional, once it is predicted to gain under 4 meV more in the first or 8 meV in the second, and that gain is counted. One that runs out of steps may have up to 50 meV left. The size correction (after Kumagai and Oba) uses a static permittivity of 3.2 to 6.3 by axis.", "The remaining notes are on the crystal's structure and ground state.", "The gap in r²SCAN+rVV10 is typically 20 to 30% too narrow, by our tests."], "values": {"host_band_gap_eV": 6.74, "stable_charges": [1, 0, -1], "transition_levels": [{"charges": "+1/0", "above_valence_band_eV": 4.07, "below_conduction_band_eV": 2.67}, {"charges": "0/-1", "above_valence_band_eV": 5.19, "below_conduction_band_eV": 1.54}], "capture_of_a_carrier": {"charge_before": 0, "captures": "hole", "zero_phonon_line_eV": 4.07, "relaxation_energy_eV": 1.03, "mean_phonon_energy_meV": 98, "huang_rhys_factor": 10.5, "classical_barrier_to_nonradiative_capture_eV": 2.25, "emission_peak_if_radiative_eV": 3.04, "emission_width_at_300_K_eV": 0.76}}, "structure": {"cell": {"a": 2.501, "c": 6.526}, "sites": [["B", "2c", "1/3", "2/3", 0.25], ["N", "2d", "1/3", "2/3", 0.75]], "relaxed_in": "r²SCAN+rVV10", "starting_structure": "a measured one from the Crystallography Open Database"}, "ground_state": {"method": "r²SCAN+rVV10", "program": "our DFT code", "energy_above_hull_meV_per_atom": 0, "magnetic_order": "none"}, "notes_on_the_results": {"notes": ["VASP then relaxed the perfect cell and three of the defect's structures in DD-RSH-CAM, on the same lattice but without dispersion forces. The perfect cell's atoms hardly moved. The valence-band top is the perfect cell's highest level, moved by r²SCAN's step from its k-point to the true top, and the gap of 6.7 eV is DD-RSH-CAM's by our DFT code. DD-RSH-CAM's share of exact exchange falls from 100% at short range to 26% at long range, which is the inverse of the crystal's electronic permittivity, and is half way between at 0.3 Å.", "With r²SCAN+rVV10, VASP also relaxed the states that are stable or nearly so in a larger supercell, of 200 atoms whose images lie 12.5 Å apart, and corrected them likewise. That changed their energies by +0.03 eV at +1, 0.00 eV at 0 and 0.00 eV at −1. DD-RSH-CAM wasn't run in that cell, and its energies at those charges are given the same changes.", "As the Fermi level rises through the gap, the defect's charge goes from +1 to 0, then −1. (+1/0) lies 4.07 eV above the valence-band top and 2.67 eV below the conduction-band bottom. (0/−1) lies 5.19 eV above the valence-band top and 1.54 eV below the conduction-band bottom.", "Counting from the valence-band top, the study from r²SCAN+rVV10's energies, in HSE06's gap of 5.5 eV, has (+1/0) at 3.21 eV; (0/−1) at 4.28 eV. That puts (+1/0) 2.31 eV and (0/−1) 1.24 eV below HSE06's conduction-band bottom.", "At a charge of +1, its 3 nearest B (at first 1.44 Å away) move by under 0.05 Å on average. At a charge of 0, with one unpaired electron and 51% of the atoms' spin on one B, its 3 nearest B (at first 1.44 Å away) move by up to 0.1 Å outwards and 0.2 Å inwards. At a charge of −1, its 3 nearest B (at first 1.44 Å away) move by up to 0.3 Å inwards.", "The defect's own relaxation in DD-RSH-CAM gained 0.01 eV at +1, 0.04 eV at 0 and 0.02 eV at −1.", "At a charge of 0 the defect can capture a hole from the valence-band top, which frees 4.07 eV. The atoms then move, by 1.9 amu^½ Å in mass-weighted distance, and give 1.03 eV to phonons, so the emission peaks at 3.04 eV. Of that relaxation, 0.14 eV is the correction for the cell's size, mostly for the ions' polarisation beyond it. The motion and its forces are only those within the cell. By the forces that set off that motion, the phonons' mean energy is 98 meV, and so the Huang–Rhys factor is 11. That makes the band 0.75 eV wide at half its height in the cold, and 0.76 eV at 300 K. The two states' parabolas cross 2.3 eV up, which is the classical barrier to capture without light. Any error in DD-RSH-CAM's gap passes into these energies. Stiff modes rule the phonons' mean energy, so the Huang–Rhys factor is a lower bound. This hybrid's light wasn't checked against measurement."]}, "run_times": {"this_property": ["Our DFT code, r²SCAN DFPT permittivity and Born charges with their ground state (4 atoms, 324 k-points, 324-point k-mesh for the density and further k-points of its own for the field's response): 16 s on 4 vCPUs (Intel Xeon).", "Our DFT code, RPA@r²SCAN dielectric matrix at one q-point with its ground state (4 atoms, 18 k-points, 317 empty bands, 150 eV screening cutoff): 2 s on 4 vCPUs (AMD EPYC).", "Our DFT code, DD-RSH-CAM single point (4 atoms, 192 k-points): 3 s on 16 vCPUs (AMD EPYC).", "Our DFT code, DD-RSH-CAM's screened stand-in single point with band energies (4 atoms, 192 k-points, bands at 6 k-points): 11 s on 16 vCPUs (AMD EPYC).", "Our DFT code, r²SCAN single point, 2 runs (4 atoms): 3 s (324 k-points) and 7 s (1,350 k-points) on 4 vCPUs.", "Our DFT code, r²SCAN single point with band energies, 4 runs (4 atoms): from 2 s (720 k-points, bands at 4 k-points) to 4 s (324 k-points, bands at 140 k-points) on 4 vCPUs, summing to 12 s.", "Our DFT code, HSE06 single point with band energies (4 atoms, 192 k-points, bands at 6 k-points): 12 s on 16 vCPUs (AMD EPYC).", "Our DFT code, r²SCAN DFPT Γ-point phonons, permittivity and Born charges with their ground state (4 atoms, 324 k-points, 324-point k-mesh for the density and further k-points of its own for the field's response): 8 s on 4 vCPUs (Intel Xeon 6975P-C).", "pydefect, finite-size charge corrections, 17 runs: 2 to 3 s each on 4 vCPUs, summing to 36 s.", "Its runs, timed or not, include those on the perfect crystal, and the semilocal search for the defect's structures."]}}